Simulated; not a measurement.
{"formula": "RuAsTe", "space_group": "P2_1/c", "property": "point defect", "of": {"defect": "N on Te's site"}, "method": {"name": "HSE06 supercell at one k-point, with the atoms held where r²SCAN left them after a search in PBEsol, and corrected for its size", "program": "VASP 6.6.1, with our DFT code for the band gap and the permittivities, and pydefect 0.10.1 for the correction"}, "notes": ["Charges from +3 to −1 were calculated, in a supercell of 48 atoms whose images lie 9.5 Å apart. There, at one mean-value k-point, away from Γ, VASP relaxed 16 defect structures with PBEsol, and then, with r²SCAN, the best at each charge that the defect held. A relaxation stops, often at its first step in the second functional, once it is predicted to gain under 4 meV more in the first or 8 meV in the second, and that gain is counted. One that runs out of steps may have up to 50 meV left. The size correction (after Kumagai and Oba) uses a static permittivity of 23 to 28 by axis.", "Only the nearest neighbours are listed, so longer bonds may be left out."], "caution": "Some of these results are doubtful; see the notes after them.", "structure": {"cell": {"a": 6.396, "b": 6.327, "c": 6.439, "beta": 113.39}, "sites": [["Ru", "4e", 0.215, 0.009, 0.2056], ["As", "4e", 0.1462, 0.1436, 0.8309], ["Te", "4e", 0.344, 0.6247, 0.134]], "relaxed_in": "r²SCAN", "starting_structure": "a calculated one from the Materials Project"}, "values": {"host_band_gap_eV": 1.64, "stable_charges": [3, 2, 1, -1], "transition_levels": [{"charges": "+3/+2", "above_valence_band_eV": 0.57, "below_conduction_band_eV": 1.07}, {"charges": "+2/+1", "above_valence_band_eV": 0.67, "below_conduction_band_eV": 0.97}, {"charges": "+1/-1", "above_valence_band_eV": 0.89, "below_conduction_band_eV": 0.75}]}, "ground_state": {"method": "r²SCAN", "program": "our DFT code", "energy_above_hull_meV_per_atom": 0, "magnetic_order": "none"}, "notes_on_the_results": {"notes": ["VASP then ran HSE06 on five of the defect's structures and on the perfect cell, with the atoms held. Those are the states that were stable in r²SCAN or might become so, and the hybrid hasn't tested any other charge. The valence-band top is the perfect cell's highest level, moved by r²SCAN's step from its k-point to the true top, and the gap of 1.6 eV is HSE06's by our DFT code. These values leave out spin–orbit coupling, which narrows the ground state's gap by 0.04 eV.", "As the Fermi level rises through the gap, the defect's charge goes from +3 to +2, then +1, then −1. (+3/+2) lies 0.57 eV above the valence-band top and 1.07 eV below the conduction-band bottom. (+2/+1) lies 0.67 eV above the valence-band top and 0.97 eV below the conduction-band bottom. (+1/−1) lies 0.89 eV above the valence-band top and 0.75 eV below the conduction-band bottom. It takes more than one electron at once (negative U), and there the charge 0 lies 0.22 eV higher.", "Counting from the valence-band top, the study from r²SCAN's energies, in the same gap, has (+3/+2) at 0.59 eV; (+2/+1) at 0.66 eV; (+1/−1) at 0.93 eV.", "At a charge of −1, it has 1 As at 1.98 Å and 3 Ru at 2.60 to 2.77 Å, where Te had 3 Ru at 2.67 to 2.69 Å and 1 As at 2.71 Å, and lies 0.3 Å off the site. At a charge of +1, it has 2 Ru at 1.86 Å, where Te had 3 Ru at 2.67 to 2.69 Å and 1 As at 2.71 Å (of which 1 Ru is now 3.54 Å away and 1 As is now 3.50 Å away), and lies 1.0 Å off the site. At a charge of +2, with one unpaired electron, it has 2 Ru at 1.86 Å, where Te had 3 Ru at 2.67 to 2.69 Å and 1 As at 2.71 Å (of which 1 Ru is now 3.63 Å away and 1 As is now 3.56 Å away), and lies 1.1 Å off the site. At a charge of +3, it has 2 Ru at 1.81 to 1.89 Å, where Te had 3 Ru at 2.67 to 2.69 Å and 1 As at 2.71 Å (of which 1 Ru is now 3.79 Å away and 1 As is now 3.65 Å away), and lies 1.2 Å off the site.", "The charge +2 is stable by only 0.05 eV, which is within this method's error, so it may not be stable at all.", "The remaining notes are on the crystal's structure and ground state.", "Without spin–orbit coupling, a narrow gap in r²SCAN of a compound of Sb, Te, Hg or Tl can be too wide as well as too narrow."], "on_the_method": {"known_error": "Only two deep acceptors' levels were checked, which were 0.06 and 0.13 eV deeper than measured."}}, "run_times": {"this_property": ["Our DFT code, r²SCAN single point (12 atoms, 40 k-points): 11 s on 4 vCPUs (Intel Xeon 6975P-C).", "Our DFT code, HSE06 single point with band energies (12 atoms, 72 k-points, bands at 6 k-points): 6.1 min on 16 vCPUs (Intel Xeon).", "Our DFT code, r²SCAN single point with band energies (12 atoms, 80 k-points, bands at 4 k-points): 11 s on 4 vCPUs (Intel Xeon).", "Our DFT code, r²SCAN DFPT Γ-point phonons, permittivity and Born charges with their ground state (12 atoms, 96 k-points, further k-points of its own for the field's response): 6 s on one H100 GPU.", "pydefect, finite-size charge corrections, 21 runs: 2 to 3 s each on 4 vCPUs, summing to 52 s.", "Its runs, timed or not, include those on the perfect crystal, and the semilocal search for the defect's structures."]}}